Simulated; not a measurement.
{"series": "ZnO with n S on anion sites, in a cell of 48 formula units, stress-free", "what_changes": "the number n", "about": "These values are gathered from the members' own records, and the series may have further members that aren't given here. A pair of members is compared in the methods that have both. The methods disagree on it if two put it in opposite orders, each by more than any stated margin, and it's otherwise too close to tell if one is within that margin. Signs are counted likewise. A percentage is null where the mean size is within the margin. Agreement between methods doesn't show that they're right.", "quantities": [{"quantity": "the rock salt phase's energy over the wurtzite phase's, in meV per formula unit", "methods_and_checks": ["DFT, from structures that the learned potential PET-MAD proposed. Each semilocal functional has its own relaxations, and any other method is a single point on those of r²SCAN+rVV10. Rock salt's cations are always quasi-random. The nearest checks against measurements follow, for r²SCAN+rVV10. The dopant's share past which rock salt is lower than wurtzite, against where it first appears in films: 33% off on 4 values (mark 25%). This missed our marks. It's 49% against 35 to 40% in AlScN, 37% against 58% in ZnMgO, and 19% against 30% in AlCrN."], "members": [{"member": "n = 0 (Zn48O48)", "r²SCAN+rVV10": 151.7, "r²SCAN": 205.9, "PBEsol": 224.2, "LDA": 216.7, "HSE06": 263.4, "RPA@r²SCAN": 161.8}, {"member": "n = 1 (Zn48O47S)", "r²SCAN+rVV10": 173.3, "r²SCAN": 226.8, "PBEsol": 240.6, "LDA": 234.7, "HSE06": 283.3}, {"member": "n = 2 (Zn48O46S2)", "r²SCAN+rVV10": 194.5, "r²SCAN": 247.1, "PBEsol": 257.0, "LDA": 252.4, "HSE06": 303.0}, {"member": "n = 4 (Zn48O44S4)", "r²SCAN+rVV10": 229.9, "r²SCAN": 280.1, "PBEsol": 283.5, "LDA": 281.6, "HSE06": 332.7}], "agreement": {"margin": 2.0, "all methods": {"on_each_member's_sign": {"agree": 4, "disagree": 0}, "on_each_pair's_order": {"agree": 6, "disagree": 0}}, "r²SCAN against r²SCAN+rVV10": {"on_each_member's_sign": {"agree": 4, "disagree": 0}, "on_each_pair's_order": {"agree": 6, "disagree": 0}, "mean_difference": 52.6, "mean_absolute_difference_as_percent_of_the_mean_size": 28.1, "mean_absolute_difference_in_changes_between_members_as_percent_of_their_mean_size": 5.0}, "PBEsol against r²SCAN+rVV10": {"on_each_member's_sign": {"agree": 4, "disagree": 0}, "on_each_pair's_order": {"agree": 6, "disagree": 0}, "mean_difference": 64.0, "mean_absolute_difference_as_percent_of_the_mean_size": 34.1, "mean_absolute_difference_in_changes_between_members_as_percent_of_their_mean_size": 24.0}, "LDA against r²SCAN+rVV10": {"on_each_member's_sign": {"agree": 4, "disagree": 0}, "on_each_pair's_order": {"agree": 6, "disagree": 0}, "mean_difference": 59.0, "mean_absolute_difference_as_percent_of_the_mean_size": 31.5, "mean_absolute_difference_in_changes_between_members_as_percent_of_their_mean_size": 17.0}, "HSE06 against r²SCAN+rVV10": {"on_each_member's_sign": {"agree": 4, "disagree": 0}, "on_each_pair's_order": {"agree": 6, "disagree": 0}, "mean_difference": 108.0, "mean_absolute_difference_as_percent_of_the_mean_size": 57.8, "mean_absolute_difference_in_changes_between_members_as_percent_of_their_mean_size": 11.0}}}, {"quantity": "the wurtzite phase's gap, in eV", "methods_and_checks": ["DFT, from structures that the learned potential PET-MAD proposed. Each semilocal functional has its own relaxations, and any other method is a single point on those of r²SCAN+rVV10. The gap counts a defect's level. The nearest checks against measurements follow. The HSE06 gap, against AlScN, AlBN, AlYN and ZnMgO films: 12% off on 13 values (mark 10%); the changes are 39% off; 7 of 8 go the right way. This missed our marks."], "members": [{"member": "n = 0 (Zn48O48)", "r²SCAN+rVV10": 1.21, "r²SCAN": 1.26, "PBEsol": 0.72, "LDA": 0.81, "HSE06": 2.57, "G₀W₀@r²SCAN": 3.09}, {"member": "n = 1 (Zn48O47S)", "r²SCAN+rVV10": 1.2, "r²SCAN": 1.24, "PBEsol": 0.7, "LDA": 0.79, "HSE06": 2.46}, {"member": "n = 2 (Zn48O46S2)", "r²SCAN+rVV10": 1.23, "r²SCAN": 1.27, "PBEsol": 0.73, "LDA": 0.82, "HSE06": 2.48}, {"member": "n = 4 (Zn48O44S4)", "r²SCAN+rVV10": 1.3, "r²SCAN": 1.34, "PBEsol": 0.79, "LDA": 0.87, "HSE06": 2.51}], "agreement": {"margin": 0.03, "all methods": {"on_each_member's_sign": {"agree": 4, "disagree": 0}, "on_each_pair's_order": {"agree": 1, "disagree": 1, "too_close_to_tell": 4}}, "r²SCAN against r²SCAN+rVV10": {"on_each_member's_sign": {"agree": 4, "disagree": 0}, "on_each_pair's_order": {"agree": 3, "disagree": 0, "too_close_to_tell": 3}, "mean_difference": 0.0425, "mean_absolute_difference_as_percent_of_the_mean_size": 3.4, "mean_absolute_difference_in_changes_between_members_as_percent_of_their_mean_size": 9.4}, "PBEsol against r²SCAN+rVV10": {"on_each_member's_sign": {"agree": 4, "disagree": 0}, "on_each_pair's_order": {"agree": 3, "disagree": 0, "too_close_to_tell": 3}, "mean_difference": -0.5, "mean_absolute_difference_as_percent_of_the_mean_size": 40.5, "mean_absolute_difference_in_changes_between_members_as_percent_of_their_mean_size": 18.8}, "LDA against r²SCAN+rVV10": {"on_each_member's_sign": {"agree": 4, "disagree": 0}, "on_each_pair's_order": {"agree": 3, "disagree": 0, "too_close_to_tell": 3}, "mean_difference": -0.412, "mean_absolute_difference_as_percent_of_the_mean_size": 33.4, "mean_absolute_difference_in_changes_between_members_as_percent_of_their_mean_size": 28.1}, "HSE06 against r²SCAN+rVV10": {"on_each_member's_sign": {"agree": 4, "disagree": 0}, "on_each_pair's_order": {"agree": 1, "disagree": 1, "too_close_to_tell": 4}, "mean_difference": 1.27, "mean_absolute_difference_as_percent_of_the_mean_size": 102.8, "mean_absolute_difference_in_changes_between_members_as_percent_of_their_mean_size": 143.8}}}, {"quantity": "the barrier to uniform reversal by the layered hexagonal structure, in meV per formula unit", "methods_and_checks": ["DFT, from structures that the learned potential PET-MAD proposed. Each semilocal functional has its own relaxations, and any other method is a single point on those of r²SCAN+rVV10. A barrier is its top over the starting state, so it leaves out the larger climb from any lower structure on the way. Barriers have no measured values. The nearest checks against measurements follow, for r²SCAN+rVV10. The steepest slope of a uniform reversal's energy against its polarisation, in stress-free cells, against alloy films' coercive fields: 4.0 times as large on 9 values (mark 50%). This missed our marks. In clamped AlScN it's 6 times. Films switch by nuclei and moving walls. That slope's relative changes, against those of coercive fields: the changes are 39% off; 12 of 14 go the right way. This met our marks."], "members": [{"member": "n = 0 (Zn48O48)", "r²SCAN+rVV10": 107.6, "r²SCAN": 118.8, "PBEsol": 121.7, "LDA": 124.4, "HSE06": 131.2, "RPA@r²SCAN": 106.7}, {"member": "n = 1 (Zn48O47S)", "r²SCAN+rVV10": 116.3, "r²SCAN": 126.8, "PBEsol": 128.0, "LDA": 131.6, "HSE06": 138.7}, {"member": "n = 2 (Zn48O46S2)", "r²SCAN+rVV10": 131.1, "r²SCAN": 140.9, "PBEsol": 140.4, "LDA": 145.0, "HSE06": 153.1}, {"member": "n = 4 (Zn48O44S4)", "r²SCAN+rVV10": 151.5, "r²SCAN": 159.9, "PBEsol": 156.0, "LDA": 162.5, "HSE06": 171.1}], "agreement": {"margin": 2.0, "all methods": {"on_each_member's_sign": {"agree": 4, "disagree": 0}, "on_each_pair's_order": {"agree": 6, "disagree": 0}}, "r²SCAN against r²SCAN+rVV10": {"on_each_member's_sign": {"agree": 4, "disagree": 0}, "on_each_pair's_order": {"agree": 6, "disagree": 0}, "mean_difference": 9.98, "mean_absolute_difference_as_percent_of_the_mean_size": 7.9, "mean_absolute_difference_in_changes_between_members_as_percent_of_their_mean_size": 6.2}, "PBEsol against r²SCAN+rVV10": {"on_each_member's_sign": {"agree": 4, "disagree": 0}, "on_each_pair's_order": {"agree": 6, "disagree": 0}, "mean_difference": 9.9, "mean_absolute_difference_as_percent_of_the_mean_size": 7.8, "mean_absolute_difference_in_changes_between_members_as_percent_of_their_mean_size": 21.3}, "LDA against r²SCAN+rVV10": {"on_each_member's_sign": {"agree": 4, "disagree": 0}, "on_each_pair's_order": {"agree": 6, "disagree": 0}, "mean_difference": 14.3, "mean_absolute_difference_as_percent_of_the_mean_size": 11.3, "mean_absolute_difference_in_changes_between_members_as_percent_of_their_mean_size": 12.8}, "HSE06 against r²SCAN+rVV10": {"on_each_member's_sign": {"agree": 4, "disagree": 0}, "on_each_pair's_order": {"agree": 6, "disagree": 0}, "mean_difference": 21.9, "mean_absolute_difference_as_percent_of_the_mean_size": 17.3, "mean_absolute_difference_in_changes_between_members_as_percent_of_their_mean_size": 8.5}}}, {"quantity": "the barrier on the lowest free path found, in meV per formula unit", "methods_and_checks": ["DFT, from structures that the learned potential PET-MAD proposed. Each semilocal functional has its own relaxations, and any other method is a single point on those of r²SCAN+rVV10. A barrier is its top over the starting state, so it leaves out the larger climb from any lower structure on the way. On a free path the rows of atoms needn't reverse in step, so its barrier depends on the cell's size. The main method is r²SCAN+rVV10. The other methods have only the saddle that is highest in the main one. Barriers have no measured values. The nearest checks against measurements follow, for r²SCAN+rVV10. The steepest slope of a uniform reversal's energy against its polarisation, in stress-free cells, against alloy films' coercive fields: 4.0 times as large on 9 values (mark 50%). This missed our marks. In clamped AlScN it's 6 times. Films switch by nuclei and moving walls. That slope's relative changes, against those of coercive fields: the changes are 39% off; 12 of 14 go the right way. This met our marks."], "members": [{"member": "n = 0 (Zn48O48)", "r²SCAN+rVV10": 66.9, "r²SCAN": 61.9, "PBEsol": 59.8, "LDA": 67.2, "HSE06": 55.7}, {"member": "n = 1 (Zn48O47S)", "r²SCAN+rVV10": 63.7, "r²SCAN": 58.1, "PBEsol": 56.0, "LDA": 63.6, "HSE06": 50.9}, {"member": "n = 2 (Zn48O46S2)", "r²SCAN+rVV10": 64.3, "r²SCAN": 58.1, "PBEsol": 56.2, "LDA": 63.8, "HSE06": 50.9}, {"member": "n = 4 (Zn48O44S4)", "r²SCAN+rVV10": 66.7, "r²SCAN": 61.6, "PBEsol": 60.0, "LDA": 67.0, "HSE06": 55.8}], "agreement": {"margin": 2.0, "all methods": {"on_each_member's_sign": {"agree": 4, "disagree": 0}, "on_each_pair's_order": {"agree": 4, "disagree": 0, "too_close_to_tell": 2}}, "r²SCAN against r²SCAN+rVV10": {"on_each_member's_sign": {"agree": 4, "disagree": 0}, "on_each_pair's_order": {"agree": 4, "disagree": 0, "too_close_to_tell": 2}, "mean_difference": -5.48, "mean_absolute_difference_as_percent_of_the_mean_size": 8.4, "mean_absolute_difference_in_changes_between_members_as_percent_of_their_mean_size": 34.2}, "PBEsol against r²SCAN+rVV10": {"on_each_member's_sign": {"agree": 4, "disagree": 0}, "on_each_pair's_order": {"agree": 4, "disagree": 0, "too_close_to_tell": 2}, "mean_difference": -7.4, "mean_absolute_difference_as_percent_of_the_mean_size": 11.3, "mean_absolute_difference_in_changes_between_members_as_percent_of_their_mean_size": 40.0}, "LDA against r²SCAN+rVV10": {"on_each_member's_sign": {"agree": 4, "disagree": 0}, "on_each_pair's_order": {"agree": 4, "disagree": 0, "too_close_to_tell": 2}, "mean_difference": 0.0, "mean_absolute_difference_as_percent_of_the_mean_size": 0.5, "mean_absolute_difference_in_changes_between_members_as_percent_of_their_mean_size": 23.3}, "HSE06 against r²SCAN+rVV10": {"on_each_member's_sign": {"agree": 4, "disagree": 0}, "on_each_pair's_order": {"agree": 4, "disagree": 0, "too_close_to_tell": 2}, "mean_difference": -12.1, "mean_absolute_difference_as_percent_of_the_mean_size": 18.5, "mean_absolute_difference_in_changes_between_members_as_percent_of_their_mean_size": 75.8}}}, {"quantity": "the polarisation that reverses by the layered hexagonal structure, in μC/cm²", "methods_and_checks": ["DFT, from structures that the learned potential PET-MAD proposed. Each semilocal functional has its own relaxations, and any other method is a single point on those of r²SCAN+rVV10. The nearest checks against measurements follow, for r²SCAN+rVV10. The polarisation, against the remanent one of AlScN, AlBN, AlYN, AlGdN, GaScN and ZnMgO films: 7% off on 15 values (mark 10%); the changes are 37% off; 6 of 6 go the right way. This met our marks."], "members": [{"member": "n = 0 (Zn48O48)", "r²SCAN+rVV10": 85.4, "r²SCAN": 84.9, "PBEsol": 85.6, "LDA": 88.3}, {"member": "n = 1 (Zn48O47S)", "r²SCAN+rVV10": 84.9, "r²SCAN": 84.4, "PBEsol": 85.1, "LDA": 87.7}, {"member": "n = 2 (Zn48O46S2)", "r²SCAN+rVV10": 84.2, "r²SCAN": 83.7, "PBEsol": 84.5, "LDA": 87.0}, {"member": "n = 4 (Zn48O44S4)", "r²SCAN+rVV10": 83.2, "r²SCAN": 82.7, "PBEsol": 83.4, "LDA": 85.9}], "agreement": {"margin": 0.3, "all methods": {"on_each_member's_sign": {"agree": 4, "disagree": 0}, "on_each_pair's_order": {"agree": 6, "disagree": 0}}, "r²SCAN against r²SCAN+rVV10": {"on_each_member's_sign": {"agree": 4, "disagree": 0}, "on_each_pair's_order": {"agree": 6, "disagree": 0}, "mean_difference": -0.5, "mean_absolute_difference_as_percent_of_the_mean_size": 0.6, "mean_absolute_difference_in_changes_between_members_as_percent_of_their_mean_size": 0.0}, "PBEsol against r²SCAN+rVV10": {"on_each_member's_sign": {"agree": 4, "disagree": 0}, "on_each_pair's_order": {"agree": 6, "disagree": 0}, "mean_difference": 0.225, "mean_absolute_difference_as_percent_of_the_mean_size": 0.3, "mean_absolute_difference_in_changes_between_members_as_percent_of_their_mean_size": 4.1}, "LDA against r²SCAN+rVV10": {"on_each_member's_sign": {"agree": 4, "disagree": 0}, "on_each_pair's_order": {"agree": 6, "disagree": 0}, "mean_difference": 2.8, "mean_absolute_difference_as_percent_of_the_mean_size": 3.3, "mean_absolute_difference_in_changes_between_members_as_percent_of_their_mean_size": 8.2}}}]}